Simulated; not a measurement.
{"material": "amorphous Ta₈₇Ti₁₃ oxide", "nominal_atomic_percent": {"O": 70.89, "Ta": 25.33, "Ti": 3.78}, "how_its_cells_were_made": "The learned potential PET-MAD-S 1.6 cooled 6 melts of about 102 atoms (starting temperature 4000 to 4500 K) at 88 to 99 K/ps, with its pressure corrected to DFT's, to 45% of their starting temperature, and then to 300 K in a few ps. VASP, in r²SCAN+rVV10 without spin, then relaxed each glass's atoms and volume at 0 K. Springs kept the hot anions from pairing. So fast a quench leaves more disorder than a real glass has, and the composition may really crystallise or unmix.", "cell": "Number 4 of 6. One cell's values scatter about the glass's.", "atoms_in_the_cell": {"O": 73, "Ta": 26, "Ti": 4}, "structure": {"method": "A learned potential's quench, last relaxed in r²SCAN+rVV10 by our DFT code.", "cubic_cell_side_angstrom": 11.018, "positions_angstrom": {"O": [[4.95, 1.97, 3.58], [1.39, 1.58, 10.39], [9.41, 9.35, 7.07], [5.63, 8.14, 2.51], [10.44, 7.21, 2.5], [2.52, 10.84, 2.78], [9.9, 3.2, 5.92], [3.35, 1.03, 8.13], [0.62, 6.69, 6.26], [9.37, 1.14, 7.16], [5.22, 5.83, 2.81], [9.67, 7.86, 5.14], [8.48, 10.91, 9.56], [5.61, 7.96, 9.59], [3.69, 3.06, 10.42], [1.21, 4.33, 2.18], [1.49, 9.2, 10.57], [5.06, 5.05, 9.83], [10.16, 0.6, 4.18], [2.88, 4.11, 8.28], [1.73, 9.25, 7.19], [5.39, 1.46, 0.66], [10.68, 5.96, 0.3], [2.03, 7.76, 1.94], [3.4, 4.24, 3.95], [6.4, 4.46, 4.78], [3.54, 10.75, 0.46], [6.37, 10.13, 0.52], [8.83, 5.54, 6.07], [1.33, 4.11, 10.38], [5.72, 10.93, 9.27], [7.09, 2.11, 5.32], [8.5, 5.33, 2.36], [8.13, 7.81, 9.19], [8.9, 2.67, 3.47], [5.7, 3.74, 1.65], [7.09, 7.87, 6.52], [6.38, 9.5, 4.51], [7.9, 8.07, 1.55], [10.2, 3.68, 0.97], [8.75, 10.53, 1.44], [7.07, 7.02, 4.25], [7.39, 0.58, 3.06], [6.56, 2.48, 9.7], [1.4, 4.13, 5.93], [8.61, 9.29, 3.48], [3.32, 5.64, 0.79], [7.9, 10.92, 5.59], [0.85, 2.13, 7.85], [2.57, 6.82, 9.25], [3.49, 7.5, 3.81], [9.79, 2.71, 9.72], [10.64, 4.92, 8.24], [10.88, 4.97, 4.11], [3.48, 9.51, 8.81], [6.45, 6.22, 0.47], [5.16, 10.66, 2.91], [6.65, 5.59, 7.86], [10.99, 8.03, 8.5], [0.64, 9.53, 4.86], [2.23, 0.29, 5.63], [8.36, 5.22, 9.97], [9.91, 8.73, 10.98], [8.05, 1.88, 0.7], [1.29, 2.09, 4.03], [10.97, 1.39, 1.64], [4.18, 9.0, 6.01], [10.92, 10.56, 9.03], [2.75, 2.28, 1.74], [0.38, 9.86, 2.04], [3.97, 8.44, 0.63], [5.03, 6.39, 5.8], [4.91, 0.38, 6.07]], "Ta": [[6.94, 9.76, 2.38], [3.34, 10.51, 6.86], [0.05, 8.46, 6.31], [1.07, 2.75, 0.92], [5.05, 7.88, 4.76], [3.86, 7.05, 1.94], [10.46, 5.31, 2.21], [8.99, 1.72, 5.28], [10.13, 4.63, 10.07], [8.18, 8.97, 5.46], [7.02, 0.79, 10.44], [2.41, 2.38, 8.92], [4.08, 0.94, 1.95], [10.74, 4.93, 6.3], [7.01, 5.89, 6.01], [5.15, 3.93, 3.49], [9.1, 1.4, 2.14], [3.13, 5.15, 9.9], [2.12, 9.5, 1.27], [9.5, 9.16, 9.21], [6.14, 0.58, 4.71], [4.83, 9.53, 10.16], [10.39, 1.3, 8.65], [9.81, 8.86, 1.88], [6.85, 6.41, 9.57], [7.05, 6.5, 2.24]], "Ti": [[1.08, 0.18, 4.13], [5.43, 3.35, 10.87], [1.56, 3.83, 4.15], [1.77, 8.45, 8.94]]}}, "density": {"method": "The volume that VASP's r²SCAN+rVV10 gave after the learned potential's quench.", "known_error": "It was 4% from the measured density (root mean square) in 45 oxide glasses and dense films.", "g_per_cm3": 7.53}, "thermal_conductivity": {"method": "Calculated by the harmonic theory of Allen and Feldman, in r²SCAN+rVV10 without spin, by our plane-wave PAW DFT code. That relaxed the cell's atoms again at its volume, to 0.003 eV/Å, and found its force constants by perturbation theory, at 500 eV and Γ. They were interpolated to 4×4×4 wavevectors, with the long-ranged forces of the Born charges. A mode's diffusivity sums its couplings to the others by the heat flux, and we gave that sum's delta function a Gaussian's standard deviation of 1.1 meV, which is four spacings of the lower half of the modes. The modes have Bose–Einstein statistics, and the structure is frozen at every temperature. Anharmonicity, the long free paths of sound waves, any electrons' heat and a film's interfaces are left out.", "known_error": "It usually reads low, and it failed its check on films. For about 55 bulk oxide glasses at room temperature, it gave a median 0.8 of the measured value, and 0.65 to 1.1 for eight in ten. About a quarter of those were measured as diffusivities, which we multiplied by our own heat capacities. For 19 oxide and nitride films the median was 0.8 too, but that range was 0.5 to 1.6, and it predicted the changes between one laboratory's films no better than assuming none. In–Zn and In–Ga–Zn oxides read 0.45 to 0.75, and no oxide of Hf or Zr could be checked. Other temperatures are nearly unchecked, and the cold values can be much lower still, as Si₃N₄'s was at 100 K.", "at_300_k_w_per_m_k": 0.739, "along_x_y_and_z_at_300_k_w_per_m_k": [0.781, 0.758, 0.678], "by_temperature_w_per_m_k": {"100 K": 0.363, "150 K": 0.503, "200 K": 0.607, "250 K": 0.683, "300 K": 0.739, "400 K": 0.812, "500 K": 0.854, "600 K": 0.88}}, "dielectric_response": {"method": "Perturbation theory in r²SCAN+rVV10 by our DFT code, on a shifted 2×2×2 mesh, with the ions' part from the harmonic modes at Γ. One soft mode can dominate that part in a cell.", "known_error": "These weren't themselves checked against measurements. In 356 oxide cells both constants were a median 2% above those of a method in VASP, whose static constant erred by about 25% against measured oxides. That one was 1.6 to 1.8 times too high for five of nine films with much La or Zr, and only 0.4 to 0.6 of the four highest measured constants, those of Nb₂O₅, SrTa₂O₆, LaLuO₃ and a bismuth borate.", "electronic_dielectric_constant": 4.67, "static_dielectric_constant": 24.4, "mean_born_charges_e": {"O": -2.56, "Ta": 6.37, "Ti": 5.39}}, "run_times": ["r²SCAN+rVV10 relaxation, perturbation theory with a field and Allen–Feldman sums in our DFT code (103 atoms): 598 s on 16 vCPUs (AMD EPYC)."]}